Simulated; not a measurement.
{"formula": "PbMoO4", "space_group": "I4_1/a", "property": "the optical frequencies, with the atoms that move in each", "method": {"name": "lattice dynamics at Γ, starting from the crystal as relaxed in r²SCAN+D4", "program": "our DFT code", "run_in": "r²SCAN+D4", "as_run": ["Our DFT code calculated the vibrations at Γ from displacements in r²SCAN+D4, for the relaxed crystal."], "in_general": "The harmonic frequencies at the zone centre of the primitive cell are calculated in the ground state's own method and magnetic order, for a metal or an insulator. They leave out the longitudinal shift, anharmonicity and the rest of the zone, so they can't show that a crystal is stable. Against 15 or more crystals' measurements, r²SCAN's and HSE06's highest frequency was typically 2 or 3% off, more if soft. Our DFT code gives the force constants, or VASP the forces on displaced atoms, from which our own scripts take them. The scripts impose the crystal's symmetry and the acoustic sum rule, and find the modes."}, "notes": ["Our DFT code calculated the vibrations at Γ from displacements in r²SCAN+D4, for the relaxed crystal."], "structure": {"origin_choice": 2, "cell": {"a": 5.463, "c": 12.058}, "sites": [["Pb", "4a", 0, 0.25, 0.125], ["Mo", "4b", 0, 0.25, 0.625], ["O", "16f", 0.1386, 0.0176, 0.7064]], "relaxed_in": "r²SCAN+D4", "starting_structure": "a measured one from the Crystallography Open Database"}, "values": {"lowest_optical_vibration_at_Γ_in_cm⁻¹": 59, "highest_vibration_at_Γ_without_the_longitudinal_shift_in_cm⁻¹": 887}, "notes_on_the_results": {"notes": ["Optical vibrations at Γ in cm⁻¹, each with the element that has the largest share of its kinetic energy: 59 (×2, 96% Pb), 66 (43% Pb), 70 (94% Pb), 78 (68% Mo), 79 (×2, 36% O), 108 (×2, 89% O), 109 (×2, 49% Mo), 175 (100% O), 194 (×2, 82% O), 214 (100% O), 257 (85% O), 297 (×2, 81% O), 314 (100% O), 315 (100% O), 355 (97% O), 359 (×2, 92% O), 370 (95% O), 387 (100% O), 761 (×2, 77% O), 767 (81% O), 768 (×2, 76% O), 784 (74% O), 887 (100% O), 887 (100% O). In a polar crystal these are the transverse frequencies.", "Each element's frequency in cm⁻¹, if one of its atoms moved in every primitive cell, all in step, with the other atoms held, as a root mean square over sites and directions: Pb 66, Mo 394 and O 479. The root mean square of all the frequencies at Γ, with the three acoustic ones as zero, is 424 cm⁻¹."]}, "run_times": {"this_calculation": ["Our DFT code, r²SCAN+D4 finite-difference Γ-point phonons with their ground state (12 atoms, 75 k-points): 1.7 min on 16 vCPUs (Intel Xeon)."]}}